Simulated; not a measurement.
{"formula": "MgTi2VO6", "space_group": "R3", "property": "refractive index and optical absorption", "method": {"name": "r²SCAN+U by independent particles, moved to HSE06's gap, without excitons, local fields, phonons or spin–orbit coupling", "program": "dft", "known_error": "We have no test on magnets, and in our tests on 54 other crystals with direct gaps over 1.2 eV, it missed the refractive index measured below the gap by 3% on average."}, "notes": ["In a magnet one shift for all transitions is crude, and those within an ion's own shell, which colour many such crystals, are missing.", "HSE06 can hold up moments and open a false gap in a compound that is really a metal, as many with one d electron or a mixed valence are.", "The onsets share the error of HSE06's gap. In our tests on seven magnetic oxides of Ti or V, HSE06's gap was 0.9 to 2.2 eV wider than the measured one.", "The remaining notes are on the crystal's structure and ground state.", "In our tests on oxides, the gap in r²SCAN with a U missed measured ones by 0.5 eV on average, and was about as often too wide as too narrow.", "r²SCAN+U can choose the wrong magnetic order, or give one to a crystal that really has none."], "values": {"refractive_index_at_long_wavelengths": 2.59, "electronic_permittivity": 6.72, "refractive_index_at_589_nm": 2.4, "refractive_index_at_589_nm_by_polarisation": {"across c": 2.22, "along c": 2.81}, "birefringence_at_long_wavelengths": 0.221, "birefringence_at_589_nm": 0.589, "abbe_number": null, "onset_of_direct_absorption_at_1_per_μm_eV": 1.65, "onset_above_band_gap_eV": 0.13, "onset_of_direct_absorption_at_10_per_μm_eV": 1.72, "direct_absorption_at_589_nm_per_μm": 31, "efficiency_of_an_ideal_solar_cell_0.5_μm_thick_by_direct_absorption_percent": 25.4}, "structure": {"cell": {"a": 5.081, "c": 13.844}, "sites": [["Mg", "3a", 0, 0, 0], ["Ti", "3a", 0, 0, 0.2099], ["Ti", "3a", 0, 0, 0.712], ["V", "3a", 0, 0, 0.5062], ["O", "9b", 0.0368, 0.3459, 0.2734], ["O", "9b", 0.0428, 0.6947, 0.7727]], "relaxed_in": "r²SCAN+U (U = 1.4 eV on Ti and 1 eV on V)", "starting_structure": "a calculated one from the Alexandria database"}, "ground_state": {"method": "r²SCAN+U", "program": "dft", "energy_above_hull_meV_per_atom": 21, "magnetic_order": "antiferromagnetic"}, "notes_on_the_results": {"notes": ["Every transition is moved up by 0.59 eV, which makes the least direct gap 1.65 eV, as in HSE06. The band gap in HSE06 is 1.51 eV, and without phonons nothing is absorbed between the two.", "The transition across r²SCAN+U's least direct gap is weak: its Kane energy 2|p|²/m is 0.05 eV, as a mean over polarisations (0.08 across c and 0.00 along c). No transition at that point up to 3.0 eV higher has a mean Kane energy of 1 eV. But absorption is strong just above that gap, so the transition across the least direct gap doesn't describe the edge.", "The polarisations' onsets lie close together: their spread, from where one reaches 1 per μm to where all do, is 0.03 eV.", "Up to 9 eV, the mean ε₂, smoothed, has peaks of 9.4 at 1.9 eV, 1.0 at 4.2 eV, 7.0 at 5.9 eV and 6.6 at 8.1 eV.", "Light of 589 nm lies above the direct gap, so the index there is the real part of a complex one, which we haven't tested and which can change fast with the wavelength. The mean index doesn't rise from 656 nm to 486, where it is 3.67 and 1.80, so it has no Abbe number.", "Sunlight (AM1.5G) offers 28.5 mA/cm² above the band gap of 1.51 eV, of which a film 500 nm thick on a mirror, with no reflection at its front, absorbs 22.8 by direct transitions. With only the radiative loss of a perfect absorber with that gap, a film's efficiency would be 25.4%."]}, "run_times": {"this_property": ["HSE06 single point with band energies (20 atoms, 32 k-points, bands at 5 k-points, spin-polarised): 62 s on 16 vCPUs (AMD EPYC).", "r²SCAN+U single point with independent-particle optics, 2 runs (20 atoms, 256 k-points, spin-polarised): 43 s (1 k-point for the optics, 55 empty bands) and 20 min (80 empty bands) on 16 vCPUs (AMD EPYC).", "Together these used 5.7 vCPU-hours."]}}